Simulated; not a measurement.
{"formula": "Ta2Ni5", "space_group": "Ibam", "property": "electric field gradients and quadrupole couplings", "method": {"name": "r²SCAN", "program": "our DFT code", "known_error": "In our tests on 74 crystals, 83 quadrupole couplings of various elements lay typically 10% from the measured ones, and within 25% four times in five, though small ones can be far off."}, "notes": ["The gradients are for atoms at rest. Vzz is the tensor's principal value of largest size. A coupling is the size of eQVzz/h, for the isotope's tabulated quadrupole moment Q (Stone, IAEA, INDC(NDS)-0833, 2021). A site's number counts its element's sites in the structure's order.", "Spin–orbit coupling is left out, which can move the gradients at and beside Ta. In our tests it moved some heavy elements' by next to nothing, and Bi's in Bi₂Se₃ by over half."], "caution": "Some of these results are doubtful; see the notes after them.", "structure": {"cell": {"a": 6.353, "b": 10.935, "c": 5.016}, "sites": [["Ta", "8j", 0.1824, 0.3988, 0], ["Ni", "4a", 0, 0, 0.25], ["Ni", "8g", 0, 0.2222, 0.25], ["Ni", "8j", 0.2223, 0.6295, 0]], "relaxed_in": "r²SCAN", "starting_structure": "a calculated one from the Alexandria database"}, "values": {"sites": {"Ta": {"Vzz_1e21_V_per_m2": -16.5, "asymmetry": 0.34, "isotope": "181Ta", "quadrupole_coupling_size_MHz": 1265, "highest_NQR_line_MHz": 268}, "Ni1": {"Vzz_1e21_V_per_m2": 1.21, "asymmetry": 0.61, "Vzz_axis": "along a", "isotope": "61Ni", "quadrupole_coupling_size_MHz": 4.72, "highest_NQR_line_MHz": 2.5}, "Ni2": {"Vzz_1e21_V_per_m2": 1.29, "asymmetry": 0.58, "Vzz_axis": "at 30° to its shortest bond (to Ni)", "isotope": "61Ni", "quadrupole_coupling_size_MHz": 5.06, "highest_NQR_line_MHz": 2.67}, "Ni3": {"Vzz_1e21_V_per_m2": -5.11, "asymmetry": 0.33, "Vzz_axis": "at 50° to its shortest bond (to Ni)", "isotope": "61Ni", "quadrupole_coupling_size_MHz": 20.0, "highest_NQR_line_MHz": 10.2}}}, "ground_state": {"method": "r²SCAN", "program": "our DFT code", "energy_above_hull_meV_per_atom": 85, "magnetic_order": "none"}, "notes_on_the_results": {"notes": ["By Löwdin's projections, Ni1's d orbitals hold 8.82 electrons, and dxy + dx²−y² − (dxz + dyz)/2 − dz² is +0.04, with z along the axis of Vzz; Ni2's d orbitals hold 8.82 electrons, and dxy + dx²−y² − (dxz + dyz)/2 − dz² is +0.03, with z along the axis of Vzz; Ni3's d orbitals hold 8.79 electrons, and dxy + dx²−y² − (dxz + dyz)/2 − dz² is −0.08, with z along the axis of Vzz. These counts move charge from anions to cations, so they compare only between sites with like neighbours, and to about 0.03 electron. A positive imbalance makes Vzz more positive, but uneven p orbitals, which aren't counted, often outweigh it.", "The gradient at Ni1, Ni2 and Ni3 is less sure than the known error says. In our repeats of gradients over 0.3 × 10²¹ V/m² that passed our other checks, our DFT code's and VASP's sizes differed by over a quarter at 17 of 48 sites of Ni and 12 of 44 of Ir, against 4% of all others.", "At Ta, a coarser mesh of k-points may change the gradient by up to a quarter, or by 0.04 × 10²¹ V/m² where it is small."]}, "run_times": {"this_property": ["Our DFT code, r²SCAN single point with electric field gradients, 2 runs (14 atoms): 15 s (576 k-points) and 54 s (1,080 k-points) on 16 vCPUs (Intel Xeon).", "Our DFT code, r²SCAN single point (14 atoms, 576 k-points): 24 s on 16 vCPUs (Intel Xeon).", "Together these used 25 vCPU-minutes."]}}